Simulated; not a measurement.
{"formula": "RaSeO3", "space_group": "P2_1/m", "property": "refractive index and optical absorption", "method": {"name": "r²SCAN by independent particles, moved to HSE06's gap, without excitons, local fields, phonons or spin–orbit coupling", "program": "dft", "known_error": "In our tests on 54 crystals with direct gaps over 1.2 eV, it missed the refractive index measured below the gap by 3% on average, while Abbe numbers were about a quarter too high, and absorption near the edge was often only half the measured."}, "notes": ["Local fields, which are strong in a molecule or a molecular ion, would lower the index most along its bonds, and can halve the birefringence.", "Coordinates of k are in the reciprocal axes of the conventional cell.", "The remaining notes are on the crystal's structure and ground state.", "Nearly all the compounds of Ra from which the hull is built are copies of like elements' compounds, so a missing competing phase is likelier than usual.", "The gap in r²SCAN is typically 20 to 30% too narrow, by our tests."], "values": {"refractive_index_at_long_wavelengths": 1.81, "electronic_permittivity": 3.27, "refractive_index_at_589_nm": 1.83, "refractive_index_at_589_nm_by_polarisation": {"at 18° from c": 1.75, "along b": 1.87, "at 35° from a": 1.88}, "birefringence_at_long_wavelengths": 0.119, "birefringence_at_589_nm": 0.127, "abbe_number": 43, "onset_of_direct_absorption_at_1_per_μm_eV": 5.44, "onset_above_band_gap_eV": 0.04, "onset_of_direct_absorption_at_10_per_μm_eV": 5.89, "direct_absorption_at_589_nm_per_μm": 0, "efficiency_of_an_ideal_solar_cell_0.5_μm_thick_by_direct_absorption_percent": 0.0}, "structure": {"cell": {"a": 4.838, "b": 5.765, "c": 7.051, "beta": 107.38}, "sites": [["Ra", "2e", 0.1561, 0.25, 0.2903], ["Se", "2e", 0.4327, 0.25, 0.8363], ["O", "2e", 0.7977, 0.25, 0.8785], ["O", "4f", 0.3251, 0.0209, 0.6796]], "relaxed_in": "r²SCAN", "starting_structure": "a guess, made by putting other elements into another crystal's structure, with its cell estimated from like compounds, by learned potentials and a fit to DFT's volumes"}, "ground_state": {"method": "r²SCAN", "program": "dft", "energy_above_hull_meV_per_atom": 0, "magnetic_order": "none"}, "notes_on_the_results": {"notes": ["Every transition is moved up by 0.92 eV, which makes the least direct gap 5.40 eV, as in HSE06. That is also its band gap.", "The transition across r²SCAN's least direct gap, at a point near k = (0.5, 0.3, −0.5), is weak: its Kane energy 2|p|²/m is 0.40 eV, as a mean over polarisations. The first transition at that point whose mean Kane energy is 1 eV or more lies 0.95 eV higher.", "Some polarisation reaches 1 per μm at 5.40 eV, and at 5.90 eV all of them do, a spread of 0.49 eV. The first polarisation lies nearly perpendicular to the bc plane and the last at 12° from c, 72° apart.", "Up to 12 eV, the mean ε₂, smoothed by 0.1 eV, has peaks of 2.7 at 6.6 eV, 2.9 at 8.0 eV and 4.8 at 10.6 eV.", "The onsets share the error of HSE06's gap. In our tests on crystals other than halides to which it gave 4 to 6 eV, HSE06 missed 14 measured band gaps by 0.4 eV on average, nearly always too narrow, and 28 edges of absorption by as much, either way."]}, "run_times": {"this_property": ["HSE06 single point with band energies (10 atoms, 30 k-points, bands at 7 k-points): 12 s on 16 vCPUs (Intel Xeon).", "r²SCAN single point with independent-particle optics, 2 runs (10 atoms, 90 k-points): 12 s (1 k-point for the optics, 31 empty bands) and 1.7 min (48 empty bands, k·p interpolation between the k-points) on 4 vCPUs (AMD EPYC).", "Together these used 11 vCPU-minutes."]}}